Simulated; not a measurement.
{"material": "amorphous Zr₀.₈La₀.₂O₁.₉ on monolayer WSe₂", "family": "amorphous insulators on monolayer channels", "design": {"channel": "WSe2", "host": "Zr", "guest": "La", "share": 0.2, "nitrogen": 0}, "what": "one periodic stack of amorphous Zr₀.₈La₀.₂O₁.₉ and monolayer WSe₂, with two interfaces", "formula": "La8W12Zr32H8O80Se24", "method": "A stack is periodic, with one perfect trigonal prismatic sheet of 12 formula units between the two faces of a film of the insulator. The film was melted and quenched alone by the learned potential PET-MAD, with every mass set to 25 u, and four hydrogens on each face, which extra anions balance (two H₂O in an oxide). Restraints kept it within 21 Å, the anions apart, and each hydrogen on an anion near its face. That potential, with D3's dispersion, laid the sheet on the film and set the stack's height. Then r²SCAN+rVV10 relaxed its atoms for up to about eight steps at Γ, and r²SCAN at one other k-point lined up the sheet and the film's middle by the potentials at their atoms. The insulator's edges are medians over 6 cells of the glass alone, which PET-MAD quenched and r²SCAN relaxed. They are from PBE0 with 1/ε∞ of exact exchange, in one snapshot of PET-MAD's zero-point and 300 K vibrations. The sheet is cut from the 2H crystal, as r²SCAN+rVV10 relaxes that. Its edges are the free sheet's in HSE06, each moved as spin–orbit coupling moves r²SCAN's. The code is our DFT code, but for the crystal, the spin–orbit shifts and the glass's ε∞, which are VASP's.", "check_against_measurements": {"summary": "This method failed its check, against 20 barriers for holes by photoemission on MoS₂ and WS₂ of one or more layers. A change of insulator was 1.31 eV off (root mean square), where 0.5 was allowed and predicting no change gives 1.28. The values were 1.0 eV off, and the worst, one each of TiO₂ and ZnO, 2.5 eV. Three changes of channel on silica were 0.95 eV off, against 0.57. Six conduction edges by internal photoemission were from 0.4 eV too low to 1.4 eV too high. These figures are from before hydrogen was tethered to the anions in the melt. The channel's gap, which the barrier for electrons subtracts, is unchecked, as are the density, the permittivity and the bonds.", "properties": {}}, "caveats": ["The barriers rest on the dipoles of the film's faces, which the potential and the assumed amount of hydrogen set, and the standard errors leave that out. The potential feels no long-range field, and nothing keeps a film unpolarised. So a stack's barriers are for the film's middle, between faces whose own can differ by 2 eV. An insulator that is grown on a sheet may meet it quite differently, and its screening of the sheet's gap isn't included.", "A stack has a gap if r²SCAN gives it over 0.3 eV at its one k-point. The others are averaged in, and the mean is unsound if they are the majority.", "By our own rule, a cell is partly crystallised if its cations' strongest Bragg peak is over half a perfect crystal's. Glassy ones have 0.15 to 0.4 of it, and some lie between.", "The hybrid's gaps of these glasses can miss those of real films by about 2 eV either way. Silica's is 9.9 eV against a measured 8.9 (Afanas'ev and Stesmans, 2000).", "The quick quench leaves defects in some films, such as molecules of water, or silicon with under four anions."], "this_stack": {"electron_barrier_ev": 1.728, "hole_barrier_ev": 2.216, "r2scan_gap_at_one_k_point_ev": 2.216}, "mean_of_all_stacks": {"electron_barrier_ev": 1.833, "hole_barrier_ev": 2.112, "percent_with_a_gap": 100.0}, "partly_crystallised": false, "strongest_bragg_peak_of_the_cations": 0.302, "closest_pair_across_without_hydrogen": {"atoms": "Se–O", "angstrom": 2.92}, "hydrogens_on_no_anion": 0, "oxygens_with_two_or_more_hydrogens": 1, "quench_ps": 13.8, "structure_from_learned_potential": {"lattice_angstrom": [[11.424, 0.0, 0.0], [-5.712, 9.894, 0.0], [0.0, 0.0, 23.733]], "sites_fractional": [["W", 0.1343, 0.6665, 0.0658], ["Se", 0.7999, 0.3322, 0.994], ["Se", 0.8009, 0.3317, 0.1342], ["W", 0.3014, 0.9991, 0.0659], ["Se", 0.9686, 0.6654, 0.9949], ["Se", 0.9671, 0.665, 0.1355], ["W", 0.1353, 0.1659, 0.0643], ["Se", 0.8023, 0.8305, 0.9943], ["Se", 0.8016, 0.8336, 0.1346], ["W", 0.3027, 0.4983, 0.0653], ["Se", 0.9687, 0.1654, 0.9934], ["Se", 0.965, 0.1639, 0.1315], ["W", 0.4668, 0.831, 0.0647], ["Se", 0.1358, 0.4999, 0.9962], ["Se", 0.1333, 0.4967, 0.1348], ["W", 0.4682, 0.3325, 0.0657], ["Se", 0.1358, 0.9985, 0.9953], ["Se", 0.1345, 0.0008, 0.1354], ["W", 0.6351, 0.6657, 0.0652], ["Se", 0.3031, 0.332, 0.9953], ["Se", 0.3004, 0.3312, 0.1353], ["W", 0.8, 0.9973, 0.0631], ["Se", 0.4689, 0.6642, 0.9951], ["Se", 0.4682, 0.6658, 0.1352], ["W", 0.6344, 0.1654, 0.0644], ["Se", 0.2998, 0.833, 0.996], ["Se", 0.3021, 0.8321, 0.1358], ["W", 0.8014, 0.4989, 0.0648], ["Se", 0.4672, 0.1657, 0.9951], ["Se", 0.4692, 0.1658, 0.1353], ["W", 0.9684, 0.8318, 0.0653], ["Se", 0.6344, 0.4988, 0.9957], ["Se", 0.6356, 0.4996, 0.1355], ["W", 0.9658, 0.3312, 0.0637], ["Se", 0.6328, 0.9979, 0.9938], ["Se", 0.6339, 0.9972, 0.1336], ["Zr", 0.1904, 0.9233, 0.6806], ["O", 0.4894, 0.9694, 0.5919], ["Zr", 0.1833, 0.0984, 0.5753], ["Zr", 0.9966, 0.0223, 0.797], ["O", 0.8526, 0.8711, 0.6507], ["O", 0.7012, 0.4595, 0.8747], ["O", 0.971, 0.6077, 0.282], ["O", 0.6794, 0.9447, 0.7079], ["O", 0.3501, 0.2801, 0.5651], ["Zr", 0.6802, 0.5578, 0.4204], ["La", 0.2977, 0.4038, 0.3612], ["O", 0.3403, 0.8574, 0.2899], ["O", 0.47, 0.7424, 0.6369], ["O", 0.049, 0.9286, 0.7344], ["O", 0.2683, 0.7981, 0.6581], ["Zr", 0.4867, 0.9177, 0.6773], ["O", 0.0735, 0.1925, 0.2393], ["Zr", 0.8875, 0.0554, 0.6319], ["O", 0.203, 0.4589, 0.7664], ["O", 0.3799, 0.585, 0.4194], ["O", 0.2365, 0.0511, 0.4919], ["Zr", 0.0199, 0.7931, 0.323], ["Zr", 0.9784, 0.4558, 0.5238], ["Zr", 0.6168, 0.7913, 0.7759], ["Zr", 0.7457, 0.3131, 0.6547], ["O", 0.6159, 0.6861, 0.7067], ["O", 0.8743, 0.6433, 0.3896], ["Zr", 0.6568, 0.0651, 0.5471], ["O", 0.3074, 0.1295, 0.6546], ["O", 0.8695, 0.0906, 0.8157], ["O", 0.9092, 0.463, 0.6064], ["O", 0.1363, 0.9131, 0.5981], ["La", 0.3525, 0.4653, 0.5174], ["O", 0.1591, 0.2054, 0.773], ["O", 0.9501, 0.4367, 0.8448], ["La", 0.3011, 0.7387, 0.5647], ["O", 0.9226, 0.0039, 0.4305], ["O", 0.5481, 0.4713, 0.3588], ["O", 0.2678, 0.3984, 0.8759], ["O", 0.4745, 0.5233, 0.6172], ["O", 0.8688, 0.8351, 0.3148], ["O", 0.3653, 0.8536, 0.4549], ["O", 0.3702, 0.7534, 0.8792], ["Zr", 0.5116, 0.272, 0.3471], ["O", 0.9804, 0.0415, 0.5487], ["O", 0.2128, 0.2898, 0.4473], ["O", 0.3513, 0.3803, 0.7058], ["O", 0.662, 0.2182, 0.8029], ["O", 0.1237, 0.7031, 0.3689], ["Zr", 0.4946, 0.777, 0.4388], ["O", 0.0733, 0.9953, 0.866], ["O", 0.5848, 0.9446, 0.8062], ["La", 0.7626, 0.2111, 0.4148], ["O", 0.8175, 0.084, 0.3434], ["O", 0.1548, 0.9371, 0.273], ["O", 0.1005, 0.182, 0.6327], ["La", 0.1708, 0.5252, 0.861], ["O", 0.2003, 0.4889, 0.6625], ["Zr", 0.8504, 0.7313, 0.7172], ["O", 0.9768, 0.4437, 0.4323], ["O", 0.4547, 0.2987, 0.8081], ["O", 0.8217, 0.5248, 0.4992], ["O", 0.9527, 0.8192, 0.4908], ["Zr", 0.7573, 0.1198, 0.761], ["Zr", 0.1339, 0.3004, 0.7037], ["O", 0.8631, 0.5894, 0.7625], ["O", 0.5545, 0.4577, 0.4853], ["Zr", 0.131, 0.0937, 0.4287], ["O", 0.1108, 0.9069, 0.3958], ["O", 0.3653, 0.2773, 0.2905], ["Zr", 0.1846, 0.1276, 0.2733], ["O", 0.6125, 0.3237, 0.5937], ["Zr", 0.644, 0.3524, 0.5104], ["O", 0.1595, 0.4861, 0.5389], ["La", 0.0724, 0.5786, 0.716], ["O", 0.7907, 0.1461, 0.2376], ["O", 0.7474, 0.6137, 0.6479], ["O", 0.1839, 0.7048, 0.7967], ["O", 0.1132, 0.1511, 0.3461], ["O", 0.6105, 0.1242, 0.6978], ["O", 0.4699, 0.5906, 0.7919], ["O", 0.5386, 0.1377, 0.494], ["O", 0.3662, 0.976, 0.7351], ["O", 0.8094, 0.8292, 0.7851], ["O", 0.6829, 0.9794, 0.4725], ["O", 0.6596, 0.3547, 0.4138], ["Zr", 0.4943, 0.1796, 0.7615], ["O", 0.8555, 0.3518, 0.7264], ["Zr", 0.028, 0.7294, 0.447], ["Zr", 0.3837, 0.0364, 0.4432], ["O", 0.7847, 0.1693, 0.6134], ["O", 0.0855, 0.6699, 0.5178], ["Zr", 0.3693, 0.8561, 0.8073], ["O", 0.8493, 0.3272, 0.3281], ["O", 0.5615, 0.2092, 0.2727], ["O", 0.7315, 0.7159, 0.5466], ["O", 0.7897, 0.2702, 0.5122], ["O", 0.5856, 0.3321, 0.7018], ["O", 0.0138, 0.7285, 0.6764], ["O", 0.6904, 0.7504, 0.4315], ["O", 0.4689, 0.7129, 0.5186], ["Zr", 0.3913, 0.5821, 0.6982], ["Zr", 0.795, 0.4264, 0.8117], ["Zr", 0.8152, 0.8928, 0.5047], ["O", 0.3795, 0.0331, 0.8383], ["O", 0.4164, 0.7597, 0.74], ["Zr", 0.4564, 0.3389, 0.6412], ["Zr", 0.7831, 0.8986, 0.3688], ["O", 0.7203, 0.9306, 0.5767], ["O", 0.345, 0.1666, 0.3937], ["La", 0.9184, 0.6937, 0.5824], ["Zr", 0.0135, 0.5014, 0.3511], ["Zr", 0.6451, 0.7237, 0.6192], ["O", 0.9301, 0.16, 0.7081], ["Zr", 0.3389, 0.3836, 0.8051], ["O", 0.1143, 0.4185, 0.3183], ["O", 0.5863, 0.8525, 0.3565], ["La", 0.5971, 0.0201, 0.2879], ["O", 0.5316, 0.0989, 0.3743], ["Zr", 0.9432, 0.2232, 0.2869], ["H", 0.5497, 0.2389, 0.2361], ["H", 0.2807, 0.8912, 0.2767], ["H", 0.2892, 0.7994, 0.3215], ["H", 0.9056, 0.5628, 0.2526], ["H", 0.4185, 0.0755, 0.8739], ["H", 0.1559, 0.992, 0.8662], ["H", 0.4433, 0.7762, 0.905], ["H", 0.6067, 0.4293, 0.8696]]}, "structure_after_r2scan": {"lattice_angstrom": [[11.424, 0.0, 0.0], [-5.712, 9.894, 0.0], [0.0, 0.0, 23.733]], "sites_fractional": [["W", 0.0777, 0.6226, 0.0663], ["Se", 0.7436, 0.2883, 0.994], ["Se", 0.7452, 0.2899, 0.1354], ["W", 0.2438, 0.9544, 0.0662], ["Se", 0.9121, 0.6227, 0.995], ["Se", 0.9098, 0.6212, 0.1359], ["W", 0.0786, 0.1223, 0.0646], ["Se", 0.745, 0.7879, 0.9948], ["Se", 0.7445, 0.7892, 0.136], ["W", 0.2453, 0.4538, 0.0657], ["Se", 0.9112, 0.1209, 0.9936], ["Se", 0.9113, 0.1206, 0.134], ["W", 0.4095, 0.7878, 0.066], ["Se", 0.0781, 0.4554, 0.996], ["Se", 0.0763, 0.4526, 0.1358], ["W", 0.4116, 0.2894, 0.065], ["Se", 0.0781, 0.9543, 0.9953], ["Se", 0.0777, 0.957, 0.1361], ["W", 0.5782, 0.622, 0.0656], ["Se", 0.2451, 0.2883, 0.9944], ["Se", 0.2458, 0.2876, 0.1355], ["W", 0.7449, 0.9548, 0.0648], ["Se", 0.4109, 0.6215, 0.9956], ["Se", 0.4111, 0.6213, 0.1362], ["W", 0.5788, 0.1231, 0.0655], ["Se", 0.2432, 0.7884, 0.9957], ["Se", 0.2437, 0.7883, 0.137], ["W", 0.7444, 0.4551, 0.0646], ["Se", 0.4106, 0.1213, 0.9954], ["Se", 0.4115, 0.1227, 0.1357], ["W", 0.9112, 0.7888, 0.0657], ["Se", 0.5777, 0.4559, 0.9947], ["Se", 0.5784, 0.4552, 0.1358], ["W", 0.909, 0.2862, 0.0648], ["Se", 0.577, 0.955, 0.9956], ["Se", 0.578, 0.9552, 0.1358], ["Zr", 0.2085, 0.9359, 0.6811], ["O", 0.5082, 0.9836, 0.5921], ["Zr", 0.2013, 0.111, 0.5756], ["Zr", 0.0155, 0.0387, 0.7962], ["O", 0.8711, 0.8833, 0.6497], ["O", 0.7287, 0.4742, 0.8795], ["O", 0.9896, 0.6213, 0.281], ["O", 0.6993, 0.9598, 0.7073], ["O", 0.3697, 0.2918, 0.5646], ["Zr", 0.6889, 0.5677, 0.418], ["La", 0.3033, 0.4084, 0.362], ["O", 0.3419, 0.8578, 0.2887], ["O", 0.488, 0.7553, 0.637], ["O", 0.0678, 0.9442, 0.7339], ["O", 0.2875, 0.8115, 0.6581], ["Zr", 0.5052, 0.9312, 0.6767], ["O", 0.0659, 0.1877, 0.2393], ["Zr", 0.9057, 0.0679, 0.6319], ["O", 0.2273, 0.4746, 0.7677], ["O", 0.3958, 0.5941, 0.4197], ["O", 0.2523, 0.0607, 0.4927], ["Zr", 0.0302, 0.8031, 0.3233], ["Zr", 0.9954, 0.4674, 0.5228], ["Zr", 0.6371, 0.8068, 0.7759], ["Zr", 0.7645, 0.3278, 0.6539], ["O", 0.636, 0.702, 0.7064], ["O", 0.8826, 0.6504, 0.3879], ["Zr", 0.6748, 0.0789, 0.5467], ["O", 0.3262, 0.1431, 0.6548], ["O", 0.8872, 0.1046, 0.8161], ["O", 0.9257, 0.4762, 0.6047], ["O", 0.1532, 0.9255, 0.5989], ["La", 0.3667, 0.4745, 0.5171], ["O", 0.1817, 0.2221, 0.7739], ["O", 0.9814, 0.4604, 0.8373], ["La", 0.3169, 0.7508, 0.5652], ["O", 0.9337, 0.0171, 0.4305], ["O", 0.5546, 0.4781, 0.3579], ["O", 0.2971, 0.418, 0.8771], ["O", 0.4922, 0.5356, 0.6171], ["O", 0.8807, 0.8468, 0.3147], ["O", 0.3825, 0.8647, 0.4568], ["O", 0.3922, 0.7769, 0.8805], ["Zr", 0.5181, 0.2793, 0.3463], ["O", 0.9986, 0.0539, 0.5483], ["O", 0.2228, 0.2955, 0.4489], ["O", 0.3727, 0.3943, 0.7061], ["O", 0.6851, 0.2357, 0.8023], ["O", 0.1339, 0.711, 0.3704], ["Zr", 0.509, 0.7863, 0.4397], ["O", 0.0954, 0.0135, 0.8648], ["O", 0.6049, 0.9608, 0.8056], ["La", 0.7751, 0.2224, 0.4138], ["O", 0.8264, 0.0952, 0.3413], ["O", 0.1643, 0.9465, 0.2725], ["O", 0.1192, 0.1966, 0.6322], ["La", 0.2002, 0.5444, 0.862], ["O", 0.2182, 0.5014, 0.6643], ["Zr", 0.868, 0.7454, 0.7168], ["O", 0.9919, 0.4528, 0.4314], ["O", 0.4852, 0.3212, 0.807], ["O", 0.8426, 0.5394, 0.4973], ["O", 0.9701, 0.8341, 0.4898], ["Zr", 0.7786, 0.1354, 0.7601], ["Zr", 0.1551, 0.3134, 0.7038], ["O", 0.8745, 0.6005, 0.7625], ["O", 0.5729, 0.4734, 0.4857], ["Zr", 0.1414, 0.0991, 0.4304], ["O", 0.1202, 0.9137, 0.3955], ["O", 0.3693, 0.2844, 0.2904], ["Zr", 0.1872, 0.1338, 0.274], ["O", 0.6304, 0.3356, 0.5923], ["Zr", 0.6614, 0.3665, 0.5092], ["O", 0.1776, 0.5008, 0.5388], ["La", 0.0904, 0.5896, 0.7195], ["O", 0.7837, 0.1491, 0.2358], ["O", 0.7642, 0.6254, 0.6478], ["O", 0.2072, 0.722, 0.798], ["O", 0.1249, 0.1564, 0.3481], ["O", 0.6289, 0.1382, 0.698], ["O", 0.491, 0.6061, 0.7917], ["O", 0.5555, 0.1509, 0.494], ["O", 0.3853, 0.9912, 0.7345], ["O", 0.8288, 0.8439, 0.7846], ["O", 0.6966, 0.9908, 0.4724], ["O", 0.6686, 0.3648, 0.4136], ["Zr", 0.5166, 0.1951, 0.7606], ["O", 0.876, 0.3626, 0.7246], ["Zr", 0.035, 0.7324, 0.4469], ["Zr", 0.3987, 0.0464, 0.4441], ["O", 0.8038, 0.1827, 0.6135], ["O", 0.1018, 0.6817, 0.5177], ["Zr", 0.391, 0.8752, 0.807], ["O", 0.8573, 0.3406, 0.3266], ["O", 0.561, 0.2101, 0.2723], ["O", 0.7491, 0.7277, 0.5461], ["O", 0.8067, 0.2819, 0.5114], ["O", 0.6073, 0.3469, 0.7002], ["O", 0.0327, 0.7408, 0.678], ["O", 0.7045, 0.7622, 0.4313], ["O", 0.4859, 0.7226, 0.5195], ["Zr", 0.4116, 0.5966, 0.6991], ["Zr", 0.8155, 0.4424, 0.813], ["Zr", 0.8315, 0.9047, 0.5046], ["O", 0.4032, 0.0546, 0.8366], ["O", 0.4367, 0.7751, 0.7404], ["Zr", 0.4758, 0.352, 0.6404], ["Zr", 0.7966, 0.9118, 0.3686], ["O", 0.7377, 0.9436, 0.5766], ["O", 0.356, 0.1747, 0.3945], ["La", 0.9367, 0.7069, 0.5829], ["Zr", 0.0258, 0.511, 0.3497], ["Zr", 0.6617, 0.7357, 0.6184], ["O", 0.9522, 0.1682, 0.7095], ["Zr", 0.3632, 0.3993, 0.8051], ["O", 0.122, 0.4233, 0.3167], ["O", 0.5983, 0.8625, 0.3573], ["La", 0.5967, 0.0201, 0.2892], ["O", 0.5419, 0.1074, 0.3745], ["Zr", 0.9412, 0.232, 0.2828], ["H", 0.552, 0.2451, 0.2366], ["H", 0.2848, 0.8946, 0.2749], ["H", 0.2913, 0.8038, 0.3215], ["H", 0.9264, 0.5799, 0.2505], ["H", 0.4421, 0.1001, 0.8716], ["H", 0.1803, 0.0143, 0.8654], ["H", 0.4706, 0.8097, 0.9042], ["H", 0.6325, 0.4369, 0.875]]}, "definitions": "The barrier for holes is the channel's valence edge less the insulator's, and that for electrons is the insulator's conduction edge less the channel's. By our own rule, the glass's valence edge passes over one filled level for every 20 anions, which in oxides usually puts it 0.2 to 0.7 eV under the highest, and with nitrogen can put it further. Its conduction edge passes over up to as many empty levels that are spread over fewer than ten atoms.", "run_times": ["r²SCAN and HSE06 on the channel in our DFT code, 2 runs (3 to 12 atoms): 24 to 45 s each on 16 vCPUs (AMD EPYC, Intel Xeon).", "melt, quench and vibrations of the glass with PET-MAD, 6 runs (87 atoms): 1,608 to 2,473 s each on 4 vCPUs (AMD EPYC).", "r²SCAN relaxation of the glass in our DFT code, 6 runs (87 atoms): 138 to 310 s each on 16 vCPUs (AMD EPYC, Intel Xeon).", "levels of the glass in our DFT code, once with HSE06 and twice with dielectric-dependent PBE0, 6 runs (87 atoms): 218 to 367 s each on 16 vCPUs (AMD EPYC, Intel Xeon).", "melt and quench of the film with PET-MAD, 16 runs (128 atoms): 1,091 to 3,009 s each on 4 vCPUs (AMD EPYC, Intel Xeon).", "relaxation of the sheet on the film with PET-MAD and D3, 16 runs (164 atoms): 235 to 775 s each on 4 vCPUs (AMD EPYC, Intel Xeon).", "r²SCAN+rVV10 relaxation of the stack in our DFT code, 16 runs (164 atoms): 88 to 210 s each on 16 vCPUs (AMD EPYC, Intel Xeon)."]}